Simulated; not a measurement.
{"formula": "Rb2SrAs2O6", "space_group": "C2/m", "property": "band gap", "method": {"name": "HSE06, without phonons or spin–orbit coupling, but for the values that name the coupling", "program": "dft", "known_error": "In our tests on crystals other than halides to which it gave 4 to 6 eV, HSE06 missed 14 measured band gaps by 0.4 eV on average, nearly always too narrow, and 28 edges of absorption by as much, either way."}, "notes": ["Coordinates of k are in the reciprocal axes of the conventional cell."], "structure": {"cell": {"a": 10.728, "b": 6.183, "c": 7.289, "beta": 122.83}, "sites": [["Rb", "4i", 0.2117, 0, 0.6948], ["Sr", "2a", 0, 0, 0], ["As", "4i", 0.4582, 0, 0.3079], ["O", "4i", 0.2716, 0, 0.1584], ["O", "8j", 0.0295, 0.2737, 0.27]], "relaxed_in": "r²SCAN", "starting_structure": "a calculated one from the Alexandria database"}, "values": {"band_gap_eV": 5.14, "gap_type": "direct", "valence_top_at": "zone-boundary point k = (0, 0, 0.5)", "conduction_bottom_at": "zone-boundary point k = (0, 0, 0.5)", "least_direct_gap_eV": 5.14, "band_gap_with_spin_orbit_eV": 5.14}, "ground_state": {"method": "r²SCAN", "program": "dft", "energy_above_hull_meV_per_atom": 35, "band_gap_eV": 4.19, "magnetic_order": "none"}, "notes_on_the_results": {"notes": ["Spin–orbit coupling doesn't change the gap in r²SCAN on this structure, and so is taken not to change HSE06's."]}, "run_times": {"this_property": ["HSE06 single point with band energies (11 atoms, 3×3×3 k-mesh, bands at 5 k-points): 5 s on 16 vCPUs (AMD EPYC).", "r²SCAN+SOC single point with band energies (11 atoms, 48 k-points, with a search for the band edges over many further k-points): 16 s on 16 vCPUs (Intel Xeon).", "Together these used 5.6 vCPU-minutes.", "Of these, the runs added for a study of the band edges with spin–orbit coupling (methods run: r²SCAN+SOC) used 4.3 vCPU-minutes.", "A calculation may also rest on runs that weren't added for it."]}}